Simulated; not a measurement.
{"formula": "SrYAl3O7", "space_group": "Cmm2", "property": "effective masses", "method": {"name": "r²SCAN without spin–orbit coupling or phonons, as the bare bands' conductivity masses, averaged over each edge's carriers at 300 K", "program": "The DFT code and BoltzTraP2 26.3.1", "known_error": "We have no test on bands as narrow as its holes', whose masses depend strongly on the functional, and whose real carriers often hop as small polarons, while in our tests the electrons' masses of 12 semiconductors were 8% off HSE06's."}, "notes": ["A carrier's mass is the harmonic mean over directions.", "The distance to the next band is the least at one k-point, among the states within 0.1 eV of the edge.", "Values are capped at 50 mₑ. A heavier mass is only rough, and the interpolation's noise can make it far too light.", "Coordinates of k are in the reciprocal axes of the conventional cell.", "The remaining notes are on the crystal's structure and ground state.", "The gap in r²SCAN is typically 20 to 30% too narrow, by our tests."], "caution": "Some of these results are doubtful; see the notes after them.", "structure": {"cell": {"a": 10.906, "b": 11.109, "c": 5.118}, "sites": [["Sr", "4e", 0, 0.1611, 0], ["Y", "4d", 0.3405, 0, 0.0268], ["Al", "4c", 0.25, 0.25, 0.4998], ["Al", "4d", 0.1498, 0, 0.47], ["Al", "4e", 0, 0.3601, 0.5496], ["O", "2a", 0, 0, 0.3583], ["O", "2b", 0, 0.5, 0.7127], ["O", "4d", 0.1628, 0, 0.8054], ["O", "4e", 0, 0.3746, 0.2106], ["O", "8f", 0.1257, 0.2897, 0.6952], ["O", "8f", 0.2203, 0.122, 0.3034]], "relaxed_in": "r²SCAN", "starting_structure": "a calculated one from the Materials Project"}, "values": {"electron_mass_mₑ": 0.48, "electron_masses_by_direction_mₑ": {"along b": 0.46, "along a": 0.48, "along c": 0.52}, "electron_density_of_states_mass_mₑ": 0.48, "effective_density_of_conduction_states_at_300_K_per_cm3": 8.2e+18, "conduction_bottom_at": "Γ", "distance_to_the_next_conduction_band_eV": 0.96, "hole_mass_mₑ": 5.9, "hole_masses_by_direction_mₑ": {"along c": 2.8, "along b": 7.3, "along a": "over 50"}, "hole_density_of_states_mass_mₑ": 8.0, "effective_density_of_valence_states_at_300_K_per_cm3": 5.6e+20, "valence_top_at": "near k = (0.32, 0, 0.5)", "distance_to_the_next_valence_band_eV": 0.03}, "ground_state": {"method": "r²SCAN", "program": "dft", "energy_above_hull_meV_per_atom": 18, "magnetic_order": "none"}, "notes_on_the_results": {"notes": ["Holes, whose edge lies at a point near k = (0.32, 0, 0.5): 2.75 mₑ along c, 7.32 along b and 100 along a, with a harmonic mean of 5.88. Their density-of-states mass, with all bands and valleys, is 7.97 mₑ. At the edge's own wavevector, the next band lies 0.18 eV lower. Among the states within 0.1 eV of the edge, that vertical distance falls to about 0.03 eV.", "HSE06 puts the valence top at zone-boundary point k = (0, 0, 0.5), so the holes' masses may differ from these."]}, "run_times": {"this_property": ["r²SCAN single point with band energies, 6 runs (24 atoms, 32 k-points): from 9 s (bands at 27 k-points) to 41 s (bands at 320 k-points) on 16 vCPUs (AMD EPYC), summing to 2.4 min.", "r²SCAN single point with band energies (24 atoms, 32 k-points, bands at 1 k-point): 17 s on 4 vCPUs (AMD EPYC).", "BoltzTraP2, band interpolation and Boltzmann transport (24 atoms, 7 bands, 307 irreducible k-points): 15 s on 4 vCPUs (AMD EPYC).", "Together these used 40 vCPU-minutes."]}}